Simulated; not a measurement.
{"formula": "Sr4PdO6", "space_group": "R-3c", "property": "Seebeck coefficient against doping and temperature", "of": {"carriers": "holes"}, "method": {"name": "Boltzmann equation at a constant relaxation time, on HSE06's bands with spin–orbit coupling, as our own script fitted them to its levels and r²SCAN's", "program": "The DFT code and BoltzTraP2 26.3.1"}, "notes": ["BoltzTraP2 interpolated the bands from 83 k-points that symmetry leaves distinct, and misses further points near the edges by about 1 meV.", "Each mass is that of one parabolic band with as many holes and the same conductivity or Seebeck coefficient.", "The values without an axis are for grains of all orientations side by side.", "While one sign of carrier conducts, the coefficient depends on how the relaxation time changes with energy, and not on its length. The second set of values has scattering in proportion to the density of states, which in doped crystals missed measurements by more, nearly always falling short, and sometimes had the wrong sign.", "Doping only moves the Fermi level in the static crystal's bands, which is crude at 10²¹ per cm³. Phonon drag and polarons are left out, and whether the crystal can be so doped or so heated isn't calculated.", "The remaining notes are on the crystal's structure and ground state.", "In our tests on compounds of Rh, Ir, Pd, Pt or Au with oxygen or a halogen, the gap in r²SCAN was typically 30 to 50% narrower than HSE06's, which may itself be too wide."], "caution": "Some of these results are doubtful; see the notes after them.", "values": {"net_doping_per_cm3": [1e+18, 1e+19, 1e+20, 1e+21], "seebeck_coefficient_microvolt_per_K": {"300 K": [581, 385, 205, 93], "600 K": [716, 518, 325, 153], "900 K": [786, 588, 391, 203]}, "seebeck_coefficient_with_scattering_by_density_of_states_microvolt_per_K": {"300 K": [505, 308, 128, -16], "600 K": [621, 423, 228, 52], "900 K": [692, 494, 297, 108]}, "seebeck_coefficient_by_axis_microvolt_per_K": {"a": {"300 K": [578, 382, 201, 83], "600 K": [710, 512, 319, 149], "900 K": [786, 588, 391, 206]}, "c": {"300 K": [586, 390, 212, 105], "600 K": [725, 527, 333, 159], "900 K": [786, 588, 390, 200]}}, "conductivity_over_relaxation_time_1e18_per_ohm_m_s": {"300 K": [0.014, 0.14, 1.3, 9.0], "600 K": [0.008, 0.079, 0.77, 5.9], "900 K": [0.0049, 0.049, 0.48, 4.1]}, "conductivity_over_relaxation_time_by_axis_1e18_per_ohm_m_s": {"a": {"300 K": [0.013, 0.13, 1.2, 7.6], "600 K": [0.007, 0.069, 0.67, 4.9], "900 K": [0.0042, 0.042, 0.41, 3.5]}, "c": {"300 K": [0.016, 0.16, 1.5, 12], "600 K": [0.01, 0.099, 0.96, 7.7], "900 K": [0.0063, 0.063, 0.62, 5.4]}}, "fermi_level_below_the_valence_band_top_eV": {"300 K": [-0.11, -0.05, 0.02, 0.12], "600 K": [-0.3, -0.18, -0.06, 0.08], "900 K": [-0.53, -0.35, -0.17, 0.02]}, "conductivity_mass_in_electron_masses": {"300 K": [2.0, 2.1, 2.2, 3.1], "600 K": [3.5, 3.5, 3.7, 4.8], "900 K": [5.7, 5.7, 5.8, 6.8]}, "seebeck_mass_in_electron_masses": {"300 K": [2.0, 2.0, 2.2, 3.3], "600 K": [2.8, 2.8, 2.9, 3.1], "900 K": [3.2, 3.2, 3.2, 3.3]}, "highest_power_factor_over_relaxation_time_1e10_W_per_m_K2_s": {"300 K": 8.0, "600 K": 14, "900 K": 17}, "doping_at_that_power_factor_per_cm3": {"300 K": 7e+20, "600 K": 8e+20, "900 K": 1e+21}, "seebeck_coefficient_at_that_power_factor_microvolt_per_K": {"300 K": 107, "600 K": 171, "900 K": 203}, "gap_of_these_bands_eV": 3.32}, "structure": {"cell": {"a": 9.724, "c": 11.901}, "sites": [["Sr", "6a", 0, 0, 0.25], ["Sr", "18e", 0.3696, 0, 0.25], ["Pd", "6b", 0, 0, 0], ["O", "36f", 0.0271, 0.1848, 0.4004]], "relaxed_in": "r²SCAN", "starting_structure": "a calculated one from the Materials Project"}, "ground_state": {"method": "r²SCAN", "program": "dft", "energy_above_hull_meV_per_atom": 0, "magnetic_order": "none"}, "notes_on_the_results": {"notes": ["The bands are r²SCAN's, corrected by a fit to HSE06's own levels at 48 k-points. Near the edges the fit misses a point that is left out of it by about 10 meV, on average.", "The bands have a gap of 3.32 eV, against a gap of 2.01 eV in r²SCAN with spin–orbit coupling.", "Within 0.3 eV of their top, the valence bands have maxima at Γ (one valley), at the zone-boundary point k = (0.5, 0.5, 0) (3 valleys, 0.13 eV lower) and at a point near k = (0.23, 0.53, 0.5) (6 valleys, 0.21 eV lower). Here k is in the reciprocal axes of the conventional cell. Valleys with a barrier of under 15 meV between them count as one.", "The highest power factor is sought among the dopings of 10¹⁷ to 10²¹ per cm³ that give the coefficient the carriers' own sign, and leave the Fermi level within 0.5 eV of the gap. At 900 K it is still rising at one of those limits."], "on_the_method": {"known_error": "In our only tests with gaps over 1 eV in r²SCAN, on three oxides and TiCoSb, whose gaps reach 2.2 eV, it fell short of all 14 measured coefficients, typically by a third."}}, "run_times": {"this_property": ["r²SCAN+SOC single point with band energies, 5 runs (22 atoms, 32 k-points): from 14 s (bands at 6 k-points) to 39 s (bands at 42 k-points) on 16 vCPUs (AMD EPYC), summing to 2.5 min.", "Gaussian-process model of a hybrid's correction to the bands, 4 runs: 1 to 3 s each on 4 vCPUs (AMD EPYC), summing to 8 s.", "HSE06+SOC single point with band energies, 7 runs (22 atoms, 3×3×3 k-mesh, bands at 6 k-points, light settings): 2.0 to 2.5 min each on 32 vCPUs (AMD EPYC), summing to 15 min.", "BoltzTraP2, band interpolation and Boltzmann transport (22 atoms, 20 bands, 83 irreducible k-points): 6 s on 4 vCPUs (AMD EPYC).", "BoltzTraP2, band interpolation and search for valleys (22 atoms, 20 bands, 83 irreducible k-points): 3 s on 4 vCPUs (AMD EPYC).", "Together these used 8.8 vCPU-hours."]}}